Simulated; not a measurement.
{"formula": "GdTa7O19", "space_group": "P-6c2", "property": "lattice thermal conductivity", "of": {"temperature_K": 300}, "method": {"name": "the phonons' Boltzmann equation with three-phonon, four-phonon and isotope scattering but none by spins, and wave-like tunnelling between branches, on forces from r²SCAN", "program": "The DFT code, phono3py 4.13 and FourPhonon 1.3, with our own scripts for the force constants", "known_error": "In our test of r²SCAN near 300 K on 7 crystals with such strongly damped phonons, it was typically a factor of 1.4 from the measured value, and mostly too low. None of those was a metal or a magnet, or held hydrogen."}, "notes": ["The crystal is taken as perfectly ordered, and any mixing of its elements on one kind of site, as in a solid solution, would usually lower the conductivity, and greatly if their masses differ widely.", "The conductivity is a mean over directions, for the perfect lattice as it is at 0 K, whether or not that survives to this temperature.", "The force constants were fitted to the forces in 26 randomly displaced supercells, with Born charges found by perturbation theory with PBEsol, on the crystal as relaxed in that.", "The forces are those of the ferromagnetic state that was calculated, at 0 K. Heat that the spins carry is left out, and so is their scattering of phonons. That scattering would lower the lattice's part, above all where the spins are disordered. In our test at 300 K, MnF₂, MnO and MnTe, and NiO and Fe₂O₃ with a U, came out at 0.7 to 1.4 times their measured conductivities, but Cr₂O₃ at 3.4 times.", "The strongest bonds set the cubic forces' share, which says little of a loosely held atom.", "The carriers' medians are weighted by the heat that each mode carries, and that of the free path needn't be the product of the other two. These medians follow whichever modes still carry the heat, so more scattering can raise them.", "Branches are counted from the lowest at each wavevector.", "The phonons' mesh has 75 wavevectors, and a listed mode's share of the heat is that of all its equivalent wavevectors together. The modes nearest Γ also stand for the longer waves that the mesh misses, so their shares, and those of the lowest frequencies, depend on the mesh. The four-phonon rates are sampled at random, so the lifetime and share of a mode that is scattered mostly that way can be far off.", "Tunnelling between branches is in the conductivity, and is left out of the shares of the heat and of the medians.", "The grains' walls are taken to scatter every phonon.", "An element's sites are numbered in the order in which the structure lists them.", "The heat capacity and the diffusivity too are the vibrations' alone.", "Wavevectors q are in the reciprocal axes of the conventional cell.", "The values leave out spin–orbit coupling.", "The remaining notes are on the crystal's structure and ground state.", "In a wide-gap oxide of Ti, V, Nb, Ta, Mo or W, the gap in r²SCAN is typically 0 to 15% below the measured edge of absorption, by our tests.", "With spin–orbit coupling a gap in r²SCAN is usually too narrow, so it needn't be nearer the real one than the gap without.", "r²SCAN can choose the wrong magnetic order, or give one to a crystal that really has none."], "caution": "Some of these results are doubtful; see the notes after them.", "values": {"conductivity_W_per_m_K": 2.4, "conductivity_by_axis_W_per_m_K": null, "isotopically_pure_conductivity_W_per_m_K": 2.4, "conductivity_in_100_nm_grains_W_per_m_K": 1.8, "frequency_below_which_heat_is_carried_in_100_nm_grains_cm-1": {"50%": 71, "90%": 268}, "percent_of_heat_by_the_lowest_three_branches_in_100_nm_grains": 29, "lattice_thermal_diffusivity_mm2_per_s": 0.95, "isochoric_heat_capacity_MJ_per_m3_K": 2.51, "heat_carriers": {"median_free_path_nm": 8.6, "median_speed_km_per_s": 2.7, "median_lifetime_ps": 4.2, "percent_of_heat_capacity_that_carries_half_the_heat": 0.46}, "frequency_below_which_heat_is_carried_cm-1": {"50%": 37, "90%": 169}, "percent_of_heat_by_frequency_cm-1": {"0 to 50": 55, "50 to 100": 19, "100 to 150": 14, "150 to 200": 4, "200 to 250": 1, "250 to 300": 1, "300 to 350": 1, "over 350": 5}, "percent_of_heat_by_branch": {"1": 17, "2": 24, "3": 5, "4": 4, "5": 9, "6": 2, "7 to 162": 40}, "modes_that_carry_the_most_heat": [{"branch": 1, "at": "q = (0, 0, 1/3)", "equivalent_wavevectors": 2, "frequency_cm-1": 16, "speed_km_per_s": 2.9, "lifetime_ps": 170, "percent_of_heat": 12.4}, {"branch": 2, "at": "q = (0, 0, 1/3)", "equivalent_wavevectors": 2, "frequency_cm-1": 16, "speed_km_per_s": 2.9, "lifetime_ps": 170, "percent_of_heat": 12.4}, {"branch": 2, "at": "q = (1/5, 0, 0)", "equivalent_wavevectors": 6, "frequency_cm-1": 36, "speed_km_per_s": 2.6, "lifetime_ps": 19, "percent_of_heat": 9.4}, {"branch": 5, "at": "q = (0, 0, 1/3)", "equivalent_wavevectors": 2, "frequency_cm-1": 37, "speed_km_per_s": 6.4, "lifetime_ps": 19, "percent_of_heat": 6.8}, {"branch": 4, "at": "q = (0, 0, 1/3)", "equivalent_wavevectors": 2, "frequency_cm-1": 32, "speed_km_per_s": 2.5, "lifetime_ps": 41, "percent_of_heat": 2.8}, {"branch": 3, "at": "q = (0, 0, 1/3)", "equivalent_wavevectors": 2, "frequency_cm-1": 32, "speed_km_per_s": 2.5, "lifetime_ps": 41, "percent_of_heat": 2.8}, {"branch": 9, "at": "q = (1/5, 0, 1/3)", "equivalent_wavevectors": 12, "frequency_cm-1": 72, "speed_km_per_s": 2.9, "lifetime_ps": 2.7, "percent_of_heat": 2.7}, {"branch": 1, "at": "q = (1/5, 0, 1/3)", "equivalent_wavevectors": 12, "frequency_cm-1": 37, "speed_km_per_s": 3.1, "lifetime_ps": 2.0, "percent_of_heat": 2.4}], "heat_capacity_weighted_anharmonic_linewidth_percent_of_frequency": 4.9, "cubic_forces_at_classical_thermal_displacements_percent_of_harmonic": 12, "four_phonon_percent_of_heat_carrying_phonons_scattering": 16, "tunnelling_percent_of_conductivity": 31}, "structure": {"cell": {"a": 6.219, "c": 19.933}, "sites": [["Gd", "2a", 0, 0, 0], ["Ta", "2c", "1/3", "2/3", 0], ["Ta", "12l", 0.0268, 0.3338, 0.1559], ["O", "4g", 0, 0, 0.1315], ["O", "4h", "1/3", "2/3", 0.1669], ["O", "6k", 0.044, 0.2899, 0.25], ["O", "12l", 0.0969, 0.3809, 0.0563], ["O", "12l", 0.4205, 0.0871, 0.6534]], "relaxed_in": "r²SCAN", "starting_structure": "a calculated one from the Materials Project"}, "ground_state": {"method": "r²SCAN", "program": "dft", "energy_above_hull_meV_per_atom": 0, "magnetic_order": "ferromagnetic", "kind_of_order_is_decided_in_this_method": false}, "notes_on_the_results": {"notes": ["The values by direction aren't settled, since the mesh of phonons is too coarse for them.", "The conductivity would be 19% higher without four-phonon scattering, and unchanged in the relaxation-time approximation.", "Tunnelling isn't calculated again for the mean values without four-phonon scattering, with one isotope of each element and in grains, but is held at 0.75 W/(m K).", "By the fitted force constants, the lowest optical mode at Γ is 42 cm⁻¹, moving the atoms mostly perpendicular to c, with 80% of its kinetic energy on Ta (69% on Ta2 and 11% on Ta1) and 11% on O; and the lowest mode of the waves that double the cell, at A, is 24 cm⁻¹, moving the atoms mostly perpendicular to c, with 76% of its kinetic energy on Ta (66% on Ta2) and 16% on O. Under 40 cm⁻¹ the fit can be off by tens of cm⁻¹, and can hide a weak instability.", "At 300 K its phonons are strongly damped. Heat then also shifts their frequencies, which is left out, and can change the value by a third or more.", "A separate calculation of its harmonic spectrum, by frozen waves, found no imaginary mode at its own wavevectors.", "The remaining notes are on the crystal's structure and ground state.", "The magnetic order is undecided, since the lowest states are too close to rank with confidence.", "The ground state's band edges weren't searched for again with spin–orbit coupling, so its gap with that may be too wide."]}, "run_times": {"this_property": ["Drawing of randomly displaced supercells: 4 s on 4 vCPUs (Intel Xeon).", "r²SCAN single point, 15 runs (spin-polarised): from 65 s (162 atoms, 4 k-points) to 4.8 min (270 atoms, 2 k-points) on 16 vCPUs, summing to 33 min.", "r²SCAN single point, 3 runs (270 atoms, spin-polarised): from 6 s (2 k-points) to 7 s (3 k-points) on one H100 GPU, summing to 20 s.", "r²SCAN single point, 12 runs (2 k-points, spin-polarised): from 2.1 min (162 atoms) to 8.1 min (216 atoms) on 4 vCPUs, summing to 58 min.", "PBEsol single point, 2 runs (54 atoms, spin-polarised): 58 s (32 k-points) and 3.6 min (72 k-points) on 4 vCPUs (Intel Xeon).", "PBEsol relaxation (54 atoms, 32 k-points, spin-polarised, 5 steps): 2.6 min on 4 vCPUs (Intel Xeon Platinum 8375C).", "PBEsol single point with band energies, 2 runs (54 atoms, 72 k-points, spin-polarised): 2.9 min (bands at 15 k-points) and 7.5 min (bands at 41 k-points) on 4 vCPUs (Intel Xeon).", "PBEsol single point with band energies (54 atoms, 72 k-points, bands at 17 k-points, spin-polarised): 51 s on 16 vCPUs (AMD EPYC).", "PBEsol DFPT permittivity and Born charges with their ground state (54 atoms, 50 k-points, spin-polarised): 3.9 min on one H100 GPU.", "phono3py and FourPhonon, phonon Boltzmann transport with three-phonon scattering and randomly sampled four-phonon processes, after a fit of force constants to given forces (54 atoms, 75 three-phonon q-points): 12 min on 16 vCPUs (AMD EPYC).", "Together these used 17 vCPU-hours and 4.2 min of an H100."]}}